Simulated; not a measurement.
{"formula": "Sr3CaSn4O12", "space_group": "Pm", "property": "elastic stiffness", "method": {"name": "r²SCAN, from the stresses under strains of about 1% with the atoms relaxed, at 0 K", "program": "dft", "known_error": "In our tests of r²SCAN on semiconductors and insulators without moments, the bulk modulus was typically 6% from the measured one (167 crystals), and the shear modulus 4%, mostly too high (57)."}, "notes": ["The constants are the independent ones, in Voigt's notation, with x along a and y in the plane of a and b.", "The first three moduli are a polycrystal's, as Hill's means of Reuss's and Voigt's bounds, and they give the sound speeds and the Debye temperature. The hydrostatic bulk modulus is a single crystal's, in the limit of zero pressure. The minimum conductivity is Cahill's estimate of what vibrations alone would carry in the same solid fully disordered, at high temperature, and isn't the crystal's.", "An elastically stable crystal can still have unstable vibrations.", "The values leave out spin–orbit coupling.", "The remaining notes are on the crystal's structure and ground state.", "The gap in r²SCAN is typically 20 to 30% too narrow, by our tests."], "structure": {"cell": {"a": 5.672, "b": 8.047, "c": 5.721, "beta": 89.93}, "sites": [["Sr", "1a", 0, 0, 0], ["Sr", "1a", 0.4836, 0, 0.4932], ["Sr", "1b", 0.4975, 0.5, 0.5594], ["Ca", "1b", 0.9841, 0.5, 0.0738], ["Sn", "2c", 0.4922, 0.2523, 0.0279], ["Sn", "2c", 0.993, 0.2517, 0.5307], ["O", "1a", 0.5627, 0, 0.0372], ["O", "1a", 0.9206, 0, 0.5507], ["O", "1b", 0.0632, 0.5, 0.4916], ["O", "1b", 0.4007, 0.5, 0.0158], ["O", "2c", 0.2069, 0.2113, 0.244], ["O", "2c", 0.2836, 0.2151, 0.7393], ["O", "2c", 0.708, 0.288, 0.3127], ["O", "2c", 0.787, 0.299, 0.8224]], "relaxed_in": "r²SCAN", "starting_structure": "a calculated one from the Materials Project"}, "values": {"bulk_modulus_GPa": 163, "shear_modulus_GPa": 85.9, "young_modulus_GPa": 219, "poisson_ratio": 0.28, "elastically_stable": true, "elastic_constants_GPa": {"C11": 268, "C12": 112, "C13": 112, "C22": 277, "C23": 101, "C33": 269, "C44": 96.3, "C55": 85.3, "C66": 86.4, "C15": 2.0, "C25": 2.1, "C35": 2.4, "C46": -1.1}, "density_g_per_cm3": 6.17, "hydrostatic_bulk_modulus_GPa": 163, "bulk_modulus_bounds_GPa": [163, 163], "shear_modulus_bounds_GPa": [85.7, 86.2], "universal_anisotropy_index": 0.03, "bulk_over_shear_modulus": 1.89, "young_moduli_along_x_y_z_GPa": [200, 217, 209], "linear_compressibilities_along_x_y_z_per_TPa": [2.0, 2.03, 2.12], "longitudinal_sound_speed_km_per_s": 6.7, "transverse_sound_speed_km_per_s": 3.73, "mean_sound_speed_km_per_s": 4.16, "debye_temperature_K": 526, "minimum_lattice_thermal_conductivity_W_per_m_K": 1.4}, "ground_state": {"method": "r²SCAN", "program": "dft", "energy_above_hull_meV_per_atom": 8, "magnetic_order": "none"}, "run_times": {"this_property": ["r²SCAN relaxation in a fixed cell for the elastic constants, 9 runs (20 atoms, 72 k-points): from 12 s (2 steps) to 31 s (4 steps) on 16 vCPUs (AMD EPYC), summing to 3.4 min."]}}